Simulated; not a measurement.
{"formula": "CoCr2O4", "space_group": "Fd-3m", "property": "relaxed structure and ground state", "method": {"name": "revPBE", "program": "dft", "in_general": "The crystal is relaxed with density functional theory in a plane-wave PAW code, using revPBE, a GGA functional, with spin. DFT starts from a learned potential's guess (PET-MAD or PET-OMat) where that lies near the starting structure, and from the starting structure too where the guess goes far. A few collinear magnetic orders are tried wherever a moment survives, and the relaxation keeps the starting symmetry unless such an order lowers it. All this is at 0 K, for perfectly ordered crystals, without zero-point energy, spin–orbit coupling, a Hubbard U or long-range dispersion forces."}, "values": {"volume_Å3_per_atom": 10.66, "density_g_per_cm3": 5.05, "formation_energy_eV_per_atom": -1.548, "band_gap_eV": 0.81, "least_direct_gap_eV": 0.87, "magnetic_order": "ferrimagnetic", "net_spin_moment_μB_per_formula_unit": 3.0, "largest_atomic_spin_moment_μB": 2.39}, "structure": {"origin_choice": 2, "cell": {"a": 8.42}, "sites": [["Co", "8a", 0.125, 0.125, 0.125], ["Cr", "16d", 0.5, 0.5, 0.5], ["O", "32e", 0.2617, 0.2617, 0.2617]], "relaxed_in": "revPBE", "starting_structure": "a measured one from the Crystallography Open Database", "before_relaxation": {"space_group": "Fd-3m", "origin_choice": 2, "cell": {"a": 8.335}, "sites": [["Co", "8a", 0.125, 0.125, 0.125], ["Cr", "16d", 0.5, 0.5, 0.5], ["O", "32e", 0.261, 0.261, 0.261]]}}, "measured": ["Measured at an unlisted temperature: a = 8.335 Å (Polyhedron, 1986; COD 9013147). The relaxed volume is 3.1% larger. In the measured cell, the relaxed fractional coordinates put every atom within 0.01 Å of its measured place."], "notes_on_the_results": {"notes": ["Relaxed CoCr₂O₄: space group Fd-3m, 14 atoms in the primitive cell, 10.66 Å³ per atom, 5.05 g/cm³", "Neighbours: Co has 4 O at 1.99 Å [CoO₄ tetrahedron]. Cr has 6 O at 2.01 Å [CrO₆ octahedron, angles 84 to 96°]. O has 1 Co at 1.99 Å and 3 Cr at 2.01 Å. The shortest Cr–Cr distance is 2.98 Å, Co–Cr 3.49 Å and Co–Co 3.65 Å.", "Formation energy: −1.548 eV per atom, from ferromagnetic hcp Co (space group P6_3/mmc), antiferromagnetic bcc Cr (space group Im-3m) and O₂ molecules.", "Magnetism: undecided, since the lowest states are too close to rank with confidence. One has opposed spins and no net moment, and the results here are for another, which is ferrimagnetic, with a net moment of 3.00 μB per formula unit (μ₀M = 0.469 T). Spins are parallel out to 2.98 Å, and opposed in all of the Co–Cr pairs at 3.49 Å and in none of the Co–Co pairs at 3.65 Å. The moments within atomic spheres, whose radii are about 0.4 of each atom's shortest bond and so grow with it, are Co −2.27, Cr 2.39, O −0.06 μB.", "This is the lowest state found from 11 collinear starts. On the structure relaxed from parallel spins, rougher runs with fewer k-points give the states these energies in meV per Co or Cr atom, by the share of pairs that are opposed: this order (none of Cr–Cr at 2.99 Å, all of Co–Cr at 3.51 Å and none of Co–Co at 3.67 Å), −121; half of Cr–Cr at 2.99 Å, 3/4 of Co–Cr at 3.51 Å and none of Co–Co at 3.67 Å, −115; 2/3 of Cr–Cr at 2.99 Å, half of Co–Cr at 3.51 Å and all of Co–Co at 3.67 Å, −98; parallel, 0. With each relaxed and with the full k-points, this state lies 125 meV per Co or Cr atom below parallel spins. The gap depends on the order: in revPBE and on the same k-points, the other state, with opposed spins and no net moment, has a gap that is 0.10 eV narrower. The list leaves out further states, from −97 up.", "Band gap (revPBE): 0.81 eV, indirect, from a point near k = (0.79, 0.4, 0.15) to Γ. Both edges belong to the majority spin. The least direct gap within one spin is 0.87 eV, at a point near k = (0.89, 0, 0). Here k is in the reciprocal axes of the conventional cell."]}, "run_times": {"this_calculation": ["revPBE single point, 17 runs: from 2 s (14 atoms, 5×5×5 k-mesh, light settings) to 48 s (14 atoms, 8×8×8 k-mesh, spin-polarised) on 4 vCPUs, summing to 5.9 min.", "revPBE single point (28 atoms, 54 k-points, spin-polarised, light settings): 20 s on 16 vCPUs (AMD EPYC).", "revPBE relaxation, 2 runs (14 atoms, 5×5×5 k-mesh, spin-polarised, 5 steps): 29 to 32 s each on 4 vCPUs.", "revPBE relaxation (14 atoms, 5×5×5 k-mesh, spin-polarised, 5 steps): 10 s on 16 vCPUs (AMD EPYC).", "revPBE single point with band energies, 3 runs (14 atoms, 7×7×7 k-mesh, spin-polarised): from 23 s (bands at 48 k-points) to 25 s (bands at 24 k-points) on 4 vCPUs (AMD EPYC), summing to 72 s.", "Together these used 41 vCPU-minutes."]}}